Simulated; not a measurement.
{"formula": "Dy2OS2", "space_group": "P2_1/c", "property": "point defect", "of": {"defect": "interstitial H"}, "method": {"name": "HSE06 supercell at one k-point, with the atoms held where r²SCAN left them after a search in PBEsol, and corrected for its size", "program": "VASP 6.6.1, with our DFT code for the band gap and the permittivities, and pydefect 0.10.1 for the correction", "known_error": "Hydrogen's levels were 0.09 eV from measured ones on average in eight semiconductors, though in wide gaps it came out deep where a shallow state is also seen."}, "notes": ["Charges from +1 to −1 were calculated, in a supercell of 60 atoms whose images lie 9.7 Å apart. There, at one mean-value k-point, away from Γ, VASP relaxed eleven defect structures with PBEsol, and then, with r²SCAN, the best at each charge that the defect held. A relaxation stops, often at its first step in the second functional, once it is predicted to gain under 4 meV more in the first or 8 meV in the second, and that gain is counted. One that runs out of steps may have up to 50 meV left. The size correction (after Kumagai and Oba) uses a static permittivity of 15.8 to 16.8 by axis.", "Only its likeliest places were calculated, so a lower one may have been missed. Only the nearest neighbours are listed, so longer bonds may be left out.", "The remaining notes are on the crystal's structure and ground state.", "Dy is calculated as trivalent, with its 4f electrons held in the core, so their moment and levels are left out. Its PAW file is pslibrary's, regenerated with an added f projector that was set by agreement with VASP.", "The gap in r²SCAN is usually too narrow, but the 4f levels that are left out, above all Pr's and Tb's, can really lie inside a wide gap, and make the real one narrower still."], "caution": "Some of these results are doubtful; see the notes after them.", "structure": {"cell": {"a": 8.256, "b": 6.879, "c": 6.849, "beta": 99.44}, "sites": [["Dy", "4e", 0.0763, 0.1434, 0.3218], ["Dy", "4e", 0.3613, 0.5539, 0.2497], ["O", "4e", 0.1166, 0.0871, 0.6498], ["S", "4e", 0.1801, 0.6344, 0.5754], ["S", "4e", 0.4236, 0.2229, 0.4697]], "relaxed_in": "r²SCAN", "starting_structure": "a measured one from the Crystallography Open Database"}, "values": {"host_band_gap_eV": 3.54, "stable_charges": [1, -1], "transition_levels": [{"charges": "+1/-1", "above_valence_band_eV": 1.94, "below_conduction_band_eV": 1.6}]}, "ground_state": {"method": "r²SCAN", "program": "our DFT code", "energy_above_hull_meV_per_atom": 9, "magnetic_order_without_4f_moments": "none"}, "notes_on_the_results": {"notes": ["VASP then ran HSE06 on three of the defect's structures and on the perfect cell, with the atoms held. Those are the states that were stable in r²SCAN or might become so, and the hybrid hasn't tested any other charge. The valence-band top is the perfect cell's highest level, moved by r²SCAN's step from its k-point to the true top, and the gap of 3.5 eV is HSE06's by our DFT code. The 4f electrons of Dy are held in the core, so any band edge, level or trapping that they would bring is left out.", "As the Fermi level rises through the gap, the defect's charge goes from +1 to −1. (+1/−1) lies 1.94 eV above the valence-band top and 1.60 eV below the conduction-band bottom. It takes more than one electron at once (negative U), and there the charge 0 lies 0.87 eV higher.", "Counting from the valence-band top, the study from r²SCAN's energies, in the same gap, has (+1/−1) at 1.92 eV.", "At a charge of +1, it has 1 S at 1.35 Å. At a charge of −1, it has 3 Dy at 2.11 to 2.44 Å and 1 S at 2.57 Å.", "HSE06 often makes so wide a gap too narrow, by a few tenths of an eV or, in the widest, by over 2 eV, so levels may lie further from one edge or both than is given, and one just inside the true gap may be missed."]}, "run_times": {"this_property": ["Our DFT code, r²SCAN single point (20 atoms, 30 k-points): 12 s on 4 vCPUs (AMD EPYC).", "Our DFT code, HSE06 single point with band energies (20 atoms, 30 k-points, bands at 1 k-point): 2.5 min on 16 vCPUs (AMD EPYC).", "Our DFT code, r²SCAN single point with band energies (20 atoms, 54 k-points, bands at 4 k-points): 19 s on 4 vCPUs (AMD EPYC).", "Our DFT code, r²SCAN DFPT Γ-point phonons, permittivity and Born charges with their ground state (20 atoms, 30 k-points, 288-point k-mesh for the field's response in a reduced basis): 11 min on 16 vCPUs (AMD EPYC).", "pydefect, finite-size charge corrections, 13 runs: 2 to 3 s each on 4 vCPUs, summing to 30 s.", "Its runs, timed or not, include those on the perfect crystal, and the semilocal search for the defect's structures."]}}